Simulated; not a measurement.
{"formula": "LaNbO4", "space_group": "C2/c", "property": "relaxed structure and ground state", "method": {"name": "PBE0", "program": "dft", "in_general": "The crystal is relaxed with density functional theory in a plane-wave PAW code, using PBE0, a hybrid functional with a quarter of exact exchange, with spin. DFT starts from a learned potential's guess (PET-MAD or PET-OMat) where that lies near the starting structure, and from the starting structure too where the guess goes far. A few collinear magnetic orders are tried wherever a moment survives, and the relaxation keeps the starting symmetry unless such an order lowers it. All this is at 0 K, for perfectly ordered crystals, without zero-point energy, spin–orbit coupling, a Hubbard U or long-range dispersion forces. Here r²SCAN relaxes each crystal first and searches its magnetic orders. PBE0 then relaxes it again on a coarser k-mesh, and its energy is corrected to the usual mesh by the change that r²SCAN shows between the two. In HSE06, where we tested it, that leaves an error of about 2 meV per atom in an insulator, and up to 20 in a metal. Where both functionals give a crystal no moments and a gap of over 0.15 eV, and r²SCAN shows that the coarser mesh displaces its structure, that is corrected in the same way."}, "structure": {"cell": {"a": 7.384, "b": 11.56, "c": 5.228, "beta": 131.56}, "sites": [["La", "4e", 0, 0.1286, 0.25], ["Nb", "4e", 0, 0.6069, 0.25], ["O", "8f", 0.1485, 0.2959, 0.6587], ["O", "8f", 0.239, 0.4659, 0.1774]], "relaxed_in": "PBE0", "starting_structure": "a measured one from the Crystallography Open Database", "before_relaxation": {"space_group": "C2/c", "cell": {"a": 7.358, "b": 11.542, "c": 5.216, "beta": 130.93}, "sites": [["La", "4e", 0, 0.1294, 0.25], ["Nb", "4e", 0, 0.6037, 0.25], ["O", "8f", 0.1442, 0.2964, 0.6553], ["O", "8f", 0.2359, 0.4661, 0.1838]]}}, "values": {"volume_Å3_per_atom": 13.91, "density_g_per_cm3": 5.88, "formation_energy_eV_per_atom": -3.302, "band_gap_eV": 6.21, "least_direct_gap_eV": 6.27, "magnetic_order": "none"}, "measured": ["Measured at an unlisted temperature: a = 7.358 Å, b = 11.542 Å, c = 5.216 Å and β = 130.93° (Physica Status Solidi, Sectio A: Applied Research 50, 695, 1978; COD 1525401). The relaxed volume is 0.2% smaller. In the measured cell, the relaxed fractional coordinates put every atom within 0.06 Å of its measured place."], "notes_on_the_results": {"notes": ["Relaxed LaNbO₄: space group C2/c, 12 atoms in the primitive cell, 13.91 Å³ per atom, 5.88 g/cm³", "Neighbours: La has 8 O (2 at 2.47, 2 at 2.49 and 4 at 2.53 Å) [LaO₈ triangular dodecahedron]. Nb has 6 O (2 at 1.84, 2 at 1.89 and 2 at 2.61 Å) [NbO₄ tetrahedron, angles 102 to 127°]. O1 has 1 Nb at 1.84 Å and 2 La at 2.47 and 2.53 Å. O2 has 2 Nb at 1.89 and 2.61 Å and 2 La at 2.49 and 2.53 Å. The shortest Nb–Nb distance is 3.60 Å, La–Nb 3.70 Å and La–La 3.94 Å.", "Formation energy: −3.302 eV per atom, from double hcp La (space group P6_3/mmc), bcc Nb (space group Im-3m) and O₂ molecules.", "Magnetism: no moments.", "r²SCAN had relaxed the crystal to 13.99 Å³ per atom.", "Band gap (PBE0): 6.21 eV, indirect, from Γ to the zone-boundary point k = (0, 1, 0). The least direct gap is 6.27 eV, at the zone-boundary point k = (0, 1, 0). On this structure r²SCAN's gap is 4.40 eV, and its least direct gap is 4.47 eV. Here k is in the reciprocal axes of the conventional cell."]}, "run_times": {"this_calculation": ["r²SCAN single point, 4 runs (12 atoms): from 6 s (3×3×3 k-mesh) to 15 s (224 k-points) on 4 vCPUs, summing to 41 s.", "r²SCAN relaxation (12 atoms, 60 k-points, 8 steps): 10 s on 4 vCPUs (Intel Xeon 6975P-C).", "PBE0 relaxation (12 atoms, 3×3×3 k-mesh, 6 steps): 17 s on 16 vCPUs (AMD EPYC).", "r²SCAN single point with band energies (12 atoms, 60 k-points, bands at 123 k-points): 6 s on 16 vCPUs (AMD EPYC).", "r²SCAN single point with band energies, 2 runs (12 atoms, 60 k-points): 6 s (bands at 8 k-points) and 7 s (bands at 40 k-points) on 4 vCPUs (Intel Xeon).", "PBE0 single point with band energies (12 atoms, 32 k-points, bands at 6 k-points): 16 s on 16 vCPUs (AMD EPYC).", "Together these used 15 vCPU-minutes."]}}